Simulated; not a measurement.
{"formula": "ThTe3", "space_group": "P2_1/m", "property": "Seebeck coefficient against doping and temperature", "of": {"carriers": "electrons"}, "method": {"name": "Boltzmann equation at a constant relaxation time, on r²SCAN's bands with spin–orbit coupling and without rVV10", "program": "The DFT code and BoltzTraP2 26.3.1", "known_error": "In our tests on 18 doped crystals with gaps under 1 eV in r²SCAN, it missed 76 measured coefficients by 24 μV/K in the median, and nine in ten by under 100. Our checks add no k-points between the lines that a note describes, so a value can occasionally be off by several times what they show, above all where many bands cross near an edge, as in a supercell."}, "notes": ["The undoped values hang on the gap, and the coefficient above all on the assumption that electrons and holes have the same relaxation time. At 300 K they hold only for a perfect crystal, since a real one's defects can outnumber so few carriers.", "Each mass is that of one parabolic band with as many electrons and the same conductivity or Seebeck coefficient. Those are of the electrons alone, and count the undoped crystal's own among them.", "While one sign of carrier conducts, the coefficient depends on how the relaxation time changes with energy, and not on its length. The second set of values has scattering in proportion to the density of states, which in doped crystals missed measurements by more, nearly always falling short, and sometimes had the wrong sign.", "The highest power factor is sought among the dopings of 10¹⁷ to 10²¹ per cm³ that give the coefficient the carriers' own sign, and leave the Fermi level within 0.5 eV of the gap.", "Doping only moves the Fermi level in the static crystal's bands, which is crude at 10²¹ per cm³. Phonon drag and polarons are left out, and whether the crystal can be so doped or so heated isn't calculated.", "The remaining notes are on the crystal's structure and ground state.", "Without spin–orbit coupling, a narrow gap in r²SCAN+rVV10 of a compound of Sb, Te, Hg or Tl can be too wide as well as too narrow.", "With spin–orbit coupling a gap in r²SCAN+rVV10 is usually too narrow, so it needn't be nearer the real one than the gap without."], "caution": "Some of these results are doubtful; see the notes after them.", "values": {"net_doping_per_cm3": [1e+18, 1e+19, 1e+20, 1e+21], "seebeck_coefficient_microvolt_per_K": {"300 K": [-558, -361, -176, -47], "600 K": [-486, -440, -249, -85], "900 K": [-331, -372, -290, -110]}, "seebeck_coefficient_with_scattering_by_density_of_states_microvolt_per_K": {"300 K": [-508, -312, -142, -17], "600 K": [-455, -406, -220, -68], "900 K": [-343, -365, -266, -108]}, "seebeck_coefficient_by_axis_microvolt_per_K": {"best conducting": {"300 K": [-560, -363, -178, -48], "600 K": [-576, -444, -251, -85], "900 K": [-444, -429, -293, -111]}, "second": {"300 K": [-490, -292, -96, 6], "600 K": [432, -310, -152, -12], "900 K": [432, 370, -150, -33]}, "third": {"300 K": [-571, -373, -177, -24], "600 K": [160, -310, -218, -28], "900 K": [260, 152, -158, -36]}}, "conductivity_over_relaxation_time_1e18_per_ohm_m_s": {"300 K": [0.079, 0.79, 7.8, 76], "600 K": [0.14, 0.78, 7.7, 76], "900 K": [1.0, 1.4, 7.7, 75]}, "conductivity_over_relaxation_time_by_axis_1e18_per_ohm_m_s": {"best conducting": {"300 K": [0.22, 2.2, 22, 220], "600 K": [0.37, 2.3, 22, 220], "900 K": [2.6, 3.8, 23, 220]}, "second": {"300 K": [0.009, 0.087, 0.62, 1.8], "600 K": [0.024, 0.047, 0.36, 1.6], "900 K": [0.29, 0.22, 0.28, 1.4]}, "third": {"300 K": [0.0033, 0.033, 0.35, 0.87], "600 K": [0.017, 0.034, 0.31, 0.95], "900 K": [0.13, 0.12, 0.26, 0.92]}}, "undoped_seebeck_coefficient_microvolt_per_K": {"300 K": -470, "600 K": -378, "900 K": -323}, "undoped_seebeck_coefficient_with_scattering_by_density_of_states_microvolt_per_K": {"300 K": -288, "600 K": -354, "900 K": -338}, "undoped_seebeck_coefficient_by_axis_microvolt_per_K": {"best conducting": {"300 K": -917, "600 K": -575, "900 K": -444}, "second": {"300 K": 917, "600 K": 544, "900 K": 436}, "third": {"300 K": 591, "600 K": 353, "900 K": 269}}, "undoped_conductivity_over_relaxation_time_1e18_per_ohm_m_s": {"300 K": 0.00021, "600 K": 0.096, "900 K": 0.99}, "undoped_conductivity_over_relaxation_time_by_axis_1e18_per_ohm_m_s": {"best conducting": {"300 K": 0.00046, "600 K": 0.23, "900 K": 2.5}, "second": {"300 K": 8.8e-05, "600 K": 0.033, "900 K": 0.3}, "third": {"300 K": 7.7e-05, "600 K": 0.021, "900 K": 0.14}}, "undoped_carriers_of_each_sign_per_cm3": {"300 K": 1900000000000000.0, "600 K": 9.9e+17, "900 K": 1.1e+19}, "fermi_level_above_the_conduction_band_bottom_eV": {"300 K": [-0.1, -0.04, 0.03, 0.23], "600 K": [-0.23, -0.14, -0.01, 0.22], "900 K": [-0.24, -0.21, -0.06, 0.21]}, "conductivity_mass_in_electron_masses": {"300 K": [0.36, 0.36, 0.36, 0.37], "600 K": [0.37, 0.37, 0.37, 0.37], "900 K": [0.37, 0.37, 0.37, 0.38]}, "seebeck_mass_in_electron_masses": {"300 K": [1.6, 1.6, 1.7, 1.6], "600 K": [1.6, 1.6, 1.6, 1.5], "900 K": [1.5, 1.5, 1.5, 1.4]}, "highest_power_factor_over_relaxation_time_1e10_W_per_m_K2_s": {"300 K": 25, "600 K": 60, "900 K": 99}, "doping_at_that_power_factor_per_cm3": {"300 K": 2e+20, "600 K": 4e+20, "900 K": 6e+20}, "seebeck_coefficient_at_that_power_factor_microvolt_per_K": {"300 K": -142, "600 K": -144, "900 K": -153}, "gap_of_these_bands_eV": 0.52}, "structure": {"cell": {"a": 6.216, "b": 4.414, "c": 10.506, "beta": 97.71}, "sites": [["Th", "2e", 0.2148, 0.25, 0.341], ["Te", "2e", 0.0549, 0.25, 0.8314], ["Te", "2e", 0.6137, 0.25, 0.8437], ["Te", "2e", 0.7351, 0.25, 0.4367]], "relaxed_in": "r²SCAN+rVV10", "starting_structure": "a calculated one from the Materials Project"}, "ground_state": {"method": "r²SCAN+rVV10", "program": "dft", "energy_above_hull_meV_per_atom": 0, "magnetic_order": "none"}, "notes_on_the_results": {"notes": ["The undoped crystal's own electrons and holes change the coefficient by 10 μV/K or more up to 10¹⁸ per cm³ at 600 K and up to 10¹⁹ at 900 K, and the second set's often at heavier doping and lower temperature too. Those values hang on the gap, and on giving electrons and holes the same relaxation time. r²SCAN usually makes a gap too narrow.", "The bands have a gap of 0.52 eV, against a gap of 0.68 eV without spin–orbit coupling. r²SCAN puts empty f bands too low and filled ones too high, so these results would be unreliable if the narrow f bands of Th lay near a band edge, which this calculation doesn't tell.", "Within 0.3 eV of their bottom, the conduction bands have minima at the zone-boundary point k = (0.5, 0, 0) (one valley). Here k is in the reciprocal axes of the conventional cell. Valleys with a barrier of under 15 meV between them count as one. Where two bands cross, the interpolation can make the crossing look like a valley.", "The sums count the calculated bands' states within 1.2 eV of the band edges, with BoltzTraP2's limit on the Fermi function's argument (fd._FD_XMAX) set to 60. For the second set, our script finds the mean squared velocity at each energy in bins of 0.005 meV, on up to eight randomly shifted k-meshes.", "BoltzTraP2 interpolated the bands from 1,550 k-points that symmetry leaves distinct, and misses further points near the edges by about 1 meV. The crystal's lattice planes lie up to 10.4 Å apart, so each k-point near a band edge was put on a line of 12 across the zone, at right angles to those planes. As a check, the sums were repeated with lines of half as many, and with a Fourier series that is smoother from one line to the next, each time with other random shifts. That changes the given tables of Seebeck coefficients and conductivities by 4% or less, with a coefficient's size taken as at least 86 μV/K and at most 500.", "The values without an axis are for grains of all orientations side by side. In so low a symmetry the axes are the conductivity's principal ones, which are found anew at each doping and temperature. It can conduct under 5% as well along the second and along the third as it does at best, so the coefficient there is of little use, and a few carriers of the other sign can set it."]}, "run_times": {"this_property": ["r²SCAN single point, 2 runs (8 atoms): 9 s (36 k-points) and 17 s (144 k-points) on 4 vCPUs (AMD EPYC).", "r²SCAN single point with band energies (8 atoms, 80 k-points, bands at 150 k-points): 17 s on 16 vCPUs (AMD EPYC).", "r²SCAN single point with band energies (8 atoms, 80 k-points, bands at 56 k-points): 18 s on 4 vCPUs (AMD EPYC).", "r²SCAN+SOC single point with band energies, 4 runs (8 atoms, 72 k-points): from 20 s (bands at 46 k-points) to 76 s (bands at 262 k-points) on 16 vCPUs (AMD EPYC), summing to 3.4 min.", "r²SCAN+SOC single point with band energies, 4 runs (8 atoms, 72 k-points): from 48 s (bands at 215 k-points) to 2.0 min (bands at 214 k-points) on 16 vCPUs (Intel Xeon), summing to 5.4 min.", "BoltzTraP2, band interpolation and Boltzmann transport, 3 runs (8 atoms, 9 bands): from 37 s to 87 s (both of those: 1,550 irreducible k-points) on 4 vCPUs, summing to 3.2 min.", "BoltzTraP2, band interpolation and search for valleys (8 atoms, 9 bands, 698 irreducible k-points): 24 s on 4 vCPUs (AMD EPYC).", "Together these used 2.7 vCPU-hours."]}}